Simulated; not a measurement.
{"formula": "ScRh2In", "space_group": "Fm-3m", "property": "relaxed structure and formation energy", "method": {"name": "r²SCAN", "program": "dft", "known_error": "On alloys and other crystals with few anions or none in our tests, it missed measured formation enthalpies by 0.05 eV per atom and volumes by 1.5% on average. Its competing phases and elements may have used one too. Put on one zero, their energies agreed within 0.13 meV per atom in nine of ten, but about one magnetic run in fifty ended in another state."}, "notes": ["A learned potential took the relaxation's first steps, and DFT finished it. No distortion of lower symmetry was looked for, except any that an order of spins or orbitals brings, so the crystal may be unstable against one.", "The hull is built from a list of measured and predicted phases of these elements, in the same method. Most of those were relaxed by a learned potential and then loosely by DFT, which in a few left the potential's cell as it was.", "In our tests the cohesive energies of 22 transition metals missed by 0.4 eV per atom on average, and a compound carries its elements' errors in proportion.", "The states at the Fermi level are averaged over about 0.1 eV.", "The formation energy is relative to hcp Sc (ferromagnetic in r²SCAN, unlike the real metal; the moments lower it by about 40 meV per atom), fcc Rh and tetragonal In.", "Our list of phases has no other structure of this formula, so none was compared.", "The relaxed crystal is itself among the listed phases, one from the Materials Project."], "structure": {"cell": {"a": 6.392}, "sites": [["Sc", "4a", 0, 0, 0], ["Rh", "8c", 0.25, 0.25, 0.25], ["In", "4b", 0.5, 0.5, 0.5]], "relaxed_in": "r²SCAN", "before_relaxation": {"source": "a calculated one from the Open Quantum Materials Database", "space_group": "Fm-3m", "cell": {"a": 6.438}, "sites": [["Sc", "4a", 0, 0, 0], ["Rh", "8c", 0.25, 0.25, 0.25], ["In", "4b", 0.5, 0.5, 0.5]]}}, "values": {"formation_energy_eV_per_atom": -0.926, "energy_above_hull_meV_per_atom": 0, "cohesive_energy_eV_per_atom": 5.25, "band_gap_eV": 0.0, "states_at_fermi_level_per_eV_per_atom": 0.16, "unenhanced_sommerfeld_coefficient_mJ_per_K2_per_mol_of_atoms": 0.38, "density_g_per_cm3": 9.3, "volume_Å3_per_atom": 16.32, "magnetic_order": "none", "dimensions_of_bonding": 3, "is_polar": false, "nearest_neighbours_Å": {"Rh–In": 2.77, "Sc–Rh": 2.77}, "neighbours": {"Sc": "8 Rh at 2.77 Å and 6 In at 3.20 Å", "Rh": "4 Sc at 2.77 Å, 4 In at 2.77 Å and 6 Rh at 3.20 Å", "In": "8 Rh at 2.77 Å and 6 Sc at 3.20 Å"}, "lowest_mixture_of_other_formulas": [{"formula": "ScRh3In2", "space_group": "P-3m1", "share_of_atoms": 0.5, "formation_energy_eV_per_atom": -0.789, "structure_is_from": "Alexandria"}, {"formula": "Sc2Rh3In", "space_group": "P-3m1", "share_of_atoms": 0.5, "formation_energy_eV_per_atom": -0.972, "structure_is_from": "Alexandria"}], "energy_above_that_mixture_meV_per_atom": -45}, "notes_on_the_results": {"notes": ["No lower state came from starting with parallel spins.", "Its electrons could fill whole bands, but these overlap the next by at least 1.46 eV."]}, "run_times": {"relaxation_and_ground_state": ["The learned potential PET-MAD, first guess at the structure, which DFT may not use (4 atoms): 17 s on 4 vCPUs (Intel Xeon).", "r²SCAN single point, 4 runs (4 atoms): from 6 s (8×8×8 k-mesh, light settings) to 13 s (8×8×8 k-mesh, spin-polarised, light settings) on 4 vCPUs (AMD EPYC), summing to 37 s.", "r²SCAN relaxation, 2 runs (4 atoms, 4 steps): 8 s (8×8×8 k-mesh) and 14 s (15×15×15 k-mesh) on 4 vCPUs (AMD EPYC).", "r²SCAN single point with band energies (4 atoms, 9×9×9 k-mesh, bands at 132 k-points): 9 s on 4 vCPUs (AMD EPYC).", "Together these used 5.7 vCPU-minutes."]}}